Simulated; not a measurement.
{"formula": "La2B4O9", "space_group": "P-1", "property": "spin–orbit splittings at the band edges", "method": {"name": "r²SCAN with spin–orbit coupling", "program": "dft", "known_error": "In our tests on 11 semiconductors with no atom heavier than tellurium, r²SCAN's split-off energies were typically 5% under the measured ones (in Carrier and Wei, arXiv:cond-mat/0403409), while its gaps are usually too narrow, and its spin splittings have had only one test against measurement (Sakano et al., arXiv:1205.3005)."}, "notes": ["The bands, and so the gap, were made self-consistent with spin–orbit coupling, with no atom moved.", "The crystal has an inversion, which with time reversal keeps every level twofold, so no band's spins are split.", "Coordinates of k are in the reciprocal axes of the conventional cell.", "The remaining notes are on the crystal's structure and ground state.", "The gap in r²SCAN is typically 20 to 30% too narrow, by our tests."], "values": {"r²SCAN_gap_without_the_coupling_eV": 5.29, "r²SCAN_gap_with_the_coupling_eV": 5.28, "valence_top_at": "near k = (0.37, 0.29, −0.12)", "conduction_bottom_at": "zone-boundary point k = (0, 0.5, −0.5)", "valence_spin_splitting_meV": 0, "valence_spin_splitting_coefficient_α_eV_Å": 0, "conduction_spin_splitting_meV": 0, "conduction_spin_splitting_coefficient_α_eV_Å": 0}, "structure": {"cell": {"a": 6.348, "b": 6.722, "c": 7.707, "alpha": 101.7, "beta": 96.57, "gamma": 102.61}, "sites": [["La", "2i", 0.0414, 0.0936, 0.2811], ["La", "2i", 0.3853, 0.679, 0.3565], ["B", "2i", 0.1291, 0.3574, 0.6579], ["B", "2i", 0.1632, 0.6689, 0.9239], ["B", "2i", 0.2233, 0.3352, 0.9804], ["B", "2i", 0.4928, 0.1568, 0.1824], ["O", "2i", 0.008, 0.7734, 0.0132], ["O", "2i", 0.0485, 0.5327, 0.7508], ["O", "2i", 0.0676, 0.8102, 0.4337], ["O", "2i", 0.257, 0.2675, 0.7957], ["O", "2i", 0.2688, 0.5605, 0.0341], ["O", "2i", 0.2764, 0.4061, 0.5319], ["O", "2i", 0.3181, 0.8494, 0.8849], ["O", "2i", 0.353, 0.2763, 0.1308], ["O", "2i", 0.4389, 0.0586, 0.3161]], "relaxed_in": "r²SCAN", "starting_structure": "a calculated one from the Materials Project"}, "ground_state": {"method": "r²SCAN", "program": "dft", "energy_above_hull_meV_per_atom": 5, "magnetic_order": "none"}, "notes_on_the_results": {"notes": ["Without the coupling, neither edge is a threefold level that lies clear of the other bands, so no split-off energy is given."]}, "run_times": {"this_property": ["r²SCAN+SOC single point with band energies (30 atoms, 36 k-points, with a search for the band edges over many further k-points): 28 s on 16 vCPUs (AMD EPYC)."]}}